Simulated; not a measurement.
{"formula": "Zr2Mo3Co", "space_group": "R-3m", "property": "plasma frequency and Fermi velocity", "method": {"name": "r²SCAN", "program": "The DFT code and BoltzTraP2 26.3.1", "known_error": "In our tests on 28 metals, its plasma frequencies missed the measured ones by 13% in the median and were mostly too high, most of all in the magnets Fe and FeSn, at 1.7 and 2.6 times the measured."}, "notes": ["BoltzTraP2 interpolated the bands from 6014 irreducible k-points. The sums over the Fermi surface are at 300 K, without spin–orbit coupling, averaged over magnetic domains. The plasma frequency is Drude's, unscreened. All electrons are taken to have one mean free path λ, which isn't calculated. Correlations that make electrons heavier are left out.", "These are the figures of the magnetic order that is given, and can change much with that order.", "The remaining notes are on the crystal's structure and ground state.", "r²SCAN puts the magnetic metals Cr, Fe and Co too low in energy beside many of their compounds, so one that has been made can seem unstable, most of all where that element is among its competing phases.", "r²SCAN can give a metal moments that are too large, or that the real one lacks, and can choose the wrong order."], "caution": "The crystal's structure or ground state is in some doubt; see the notes after the results.", "values": {"plasma_frequency_eV": 3.31, "rms_fermi_velocity_1e5_m_per_s": 2.98, "resistivity_times_mean_free_path_1e-16_ohm_m2": 14.5, "lowest_plasma_frequency_eV": 2.24, "highest_plasma_frequency_eV": 3.73, "resistivity_times_mean_free_path_along_best_axis_1e-16_ohm_m2": 11.7, "resistivity_times_mean_free_path_along_worst_axis_1e-16_ohm_m2": 27.4}, "structure": {"cell": {"a": 5.205, "c": 13.212}, "sites": [["Zr", "6c", 0, 0, 0.3739], ["Mo", "9d", 0.5, 0, 0.5], ["Co", "3a", 0, 0, 0]], "relaxed_in": "r²SCAN", "starting_structure": "a calculated one from the Alexandria database"}, "ground_state": {"method": "r²SCAN", "program": "dft", "energy_above_hull_meV_per_atom": 83, "magnetic_order": "antiferromagnetic"}, "notes_on_the_results": {"notes": ["The plasma frequency is 3.73 eV in the ab plane and 2.24 along c, with a root mean square of 3.31. On their own k-mesh, these sums have 0.81 states per eV and atom at the Fermi level.", "The resistivity times λ is 11.7 × 10⁻¹⁶ Ω m² in the ab plane and 27.4 along c, with a harmonic mean of 14.5.", "The remaining notes are on the crystal's structure and ground state.", "Another structure of this formula, one from the Materials Project in space group P6_3/mmc, lies 6 meV per atom below the crystal.", "In its magnetic order, a distortion strains the crystal by up to 0.3%, which is averaged out in the structure that is given."]}, "run_times": {"this_property": ["r²SCAN single point with band energies, 24 runs (12 atoms, 512 k-points, spin-polarised): from 38 s (bands at 501 k-points) to 2.4 min (bands at 502 k-points) on 16 vCPUs, summing to 29 min.", "BoltzTraP2, band interpolation and Boltzmann transport, 4 runs (12 atoms): from 5 s (20 bands, 115 irreducible k-points) to 23 s (22 bands, 2,008 irreducible k-points) on 4 vCPUs (AMD EPYC), summing to 39 s.", "BoltzTraP2, band interpolation and Boltzmann transport (12 atoms, 22 bands, 6,014 irreducible k-points): 89 s on 32 vCPUs (Intel Xeon).", "Together these used 8.6 vCPU-hours."]}}